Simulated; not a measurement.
{"formula": "Pu3IBr7", "space_group": "Cm", "property": "relaxed structure and formation energy", "method": {"name": "r²SCAN+rVV10", "program": "dft", "known_error": "On compounds of Pa to Cm in our tests, with or without rVV10, it missed over 50 measured formation enthalpies by 0.07 to 0.08 eV per atom and 147 volumes by 2.2% on average."}, "notes": ["A learned potential took the relaxation's first steps, and DFT finished it. No distortion of lower symmetry was looked for, except any that an order of spins or orbitals brings, so the crystal may be unstable against one.", "The values with spin–orbit coupling rest on a further run, with no atom moved and the spins started along c. All the others leave it out. With Pa to Cm we haven't tested the coupling's effect on the formation energy against measurement, and it can differ much between functionals and between programs.", "The hull is built from a list of measured and predicted phases of these elements, in the same method. Most of those were relaxed by a learned potential and then loosely by DFT, which in a few left the potential's cell as it was.", "In our tests the cohesive energies of Th to Cm missed by up to 1 eV per atom.", "The density takes Pu's mass number as 244.", "The states at the Fermi level are averaged over about 0.1 eV.", "A label such as Pu1 counts that element's sites, in the structure's order.", "Our list of phases has no other structure of this formula, so none was compared.", "A partly filled 5f shell has several states in r²SCAN, and a calculation can end in one that is up to 0.1 eV per atom above the lowest, with another gap and another ranking of the magnetic orders. In our tests, r²SCAN's volumes for metals with moments on plutonium ran from 6% too small to 10% too large. In our tests, r²SCAN put plutonium's dihalides, Pu₂Cl₅ and Pu₂Br₅ 50 to 150 meV per atom below mixtures of the metal and the trihalide. That is doubtful, since a study of the phase diagram of Pu and PuCl₃ found no lower chloride (Los Alamos report LADC-5728).", "The moments on plutonium are the spins alone, without the orbital moment, which opposes the spin and is usually as large or larger. The real moments on plutonium, and their order, may be quite different, and in many such metals they vanish. With five 5f electrons plutonium's real moment is about 1 μB at most, and with six it is zero, so a larger spin here doesn't mean a larger real moment.", "Plutonium has no stable isotope, so this crystal is radioactive.", "Without a U, r²SCAN+rVV10 can turn an insulating oxide or halide with moments into a metal.", "r²SCAN+rVV10 can give a metal moments that are too large, or that the real one lacks, and can choose the wrong order."], "structure": {"cell": {"a": 12.716, "b": 8.671, "c": 9.736, "beta": 128.8}, "sites": [["Pu", "2a", 0, 0, 0], ["Pu", "4b", 0.2565, 0.248, 0.4934], ["I", "2a", 0.6891, 0, 0.6668], ["Br", "2a", 0.2148, 0, 0.6526], ["Br", "2a", 0.2924, 0, 0.3139], ["Br", "2a", 0.7973, 0, 0.3374], ["Br", "4b", 0.0332, 0.2315, 0.8168], ["Br", "4b", 0.4738, 0.2612, 0.1838]], "relaxed_in": "r²SCAN+rVV10", "before_relaxation": {"source": "a calculated one from the Alexandria database", "space_group": "Cm", "cell": {"a": 13.879, "b": 8.728, "c": 10.075, "beta": 131.36}, "sites": [["Pu", "2a", 0, 0, 0], ["Pu", "4b", 0.2479, 0.2479, 0.495], ["I", "2a", 0.6975, 0, 0.6731], ["Br", "2a", 0.214, 0, 0.65], ["Br", "2a", 0.2799, 0, 0.3214], ["Br", "2a", 0.7823, 0, 0.3445], ["Br", "4b", 0.0158, 0.2344, 0.8124], ["Br", "4b", 0.4791, 0.2643, 0.181]]}}, "values": {"formation_energy_eV_per_atom": -1.814, "energy_above_hull_meV_per_atom": 60, "cohesive_energy_eV_per_atom": 3.9, "band_gap_eV": 0.0, "states_at_fermi_level_per_eV_per_atom": 0.85, "unenhanced_sommerfeld_coefficient_mJ_per_K2_per_mol_of_atoms": 1.99, "density_g_per_cm3": 5.63, "volume_Å3_per_atom": 38.03, "magnetic_order": "ferromagnetic", "kind_of_order_is_decided_in_this_method": true, "net_moment_μB_per_formula_unit": 16.0, "formation_energy_with_spin_orbit_eV_per_atom": -1.765, "band_gap_with_spin_orbit_eV": 0.0, "states_at_fermi_level_with_spin_orbit_per_eV_per_atom": 0.81, "dimensions_of_bonding": 2, "is_polar": true, "nearest_neighbours_Å": {"Pu–Br": 2.89, "Pu–I": 3.17}, "neighbours": {"Pu1 and Pu2": "5 Br at 2.89 to 2.99 Å and 1 I at 3.17 to 3.19 Å [PuBr₅I octahedron, angles 85 to 99°]", "I": "3 Pu (1 at 3.17 and 2 at 3.19 Å)", "Br1, Br3, Br4 and Br5": "2 Pu at 2.89 to 2.91 Å (96 to 100° apart)", "Br2": "3 Pu (2 at 2.98 and 1 at 2.99 Å)"}, "lowest_mixture_of_other_formulas": [{"formula": "Pu2Br5", "space_group": "P2_1/m", "share_of_atoms": 0.509, "formation_energy_eV_per_atom": -1.935, "structure_is_by_analogy": true}, {"formula": "PuBr3", "space_group": "C2/m", "share_of_atoms": 0.364, "formation_energy_eV_per_atom": -1.936, "structure_is_from": "the Materials Project"}, {"formula": "Pu2I5", "space_group": "P2_1/m", "share_of_atoms": 0.127, "formation_energy_eV_per_atom": -1.451, "structure_is_by_analogy": true}], "energy_above_that_mixture_meV_per_atom": 60}, "notes_on_the_results": {"notes": ["Through its 1 I and 5 Br, each Pu shares edges with 4 Pu.", "The strongest bonds, judged by their lengths, form layers, and the shortest contact between those is I–Br at 3.89 Å.", "The formation energy is relative to distorted δ-Pu (not its usual form, antiferromagnetic in r²SCAN+rVV10, unlike the real metal), solid I₂ and solid Br₂.", "Any gap is under 0.05 eV. Its Fermi level lies less than 0.1 eV above a gap of about 0.4 eV, with 1 electron between them for every 11 atoms. DFT can miss strong correlation in the 5f bands of plutonium, so the real states at the Fermi level may be quite different."]}, "run_times": {"relaxation_and_ground_state": ["The learned potential PET-OMat, first guess at the structure, which DFT may not use (11 atoms): 9 s on 4 vCPUs (AMD EPYC).", "r²SCAN+rVV10 single point (11 atoms, 24 k-points, spin-polarised): 4.9 min on 4 vCPUs (AMD EPYC).", "r²SCAN+rVV10 single point, 20 runs (spin-polarised, light settings): from 44 s (11 atoms, 72 k-points) to 9.9 min (22 atoms, 40 k-points) on 16 vCPUs, summing to 72 min.", "r²SCAN+rVV10 single point (22 atoms, 120 k-points, spin-polarised): 30 min on 32 vCPUs (Intel Xeon).", "r²SCAN+rVV10 relaxation, 4 runs (11 atoms, spin-polarised): from 8.6 min (100 k-points, 8 steps) to 23 min (96 k-points, 12 steps) on 16 vCPUs, summing to 57 min.", "r²SCAN+rVV10 relaxation, 3 runs (22 atoms, spin-polarised): from 67 min (60 k-points, 7 steps) to 4.3 h (120 k-points, 6 steps) on 32 vCPUs (Intel Xeon), summing to 7.7 h.", "r²SCAN+rVV10 relaxation, with its SCF unconverged, 2 runs (22 atoms, spin-polarised): 6.1 min (60 k-points) and 15 min (126 k-points) on 16 vCPUs (AMD EPYC).", "r²SCAN+rVV10 single point with band energies, 3 runs (11 atoms, 252 k-points, spin-polarised): from 6.6 min (bands at 194 k-points) to 15 min (bands at 82 k-points) on 16 vCPUs, summing to 35 min.", "r²SCAN+rVV10 single point with density of states (11 atoms, 45 k-points, 360-point k-mesh for the density of states, spin-polarised): 2.7 min on 16 vCPUs (AMD EPYC).", "r²SCAN+rVV10+SOC single point with density of states (11 atoms, 45 k-points, 360-point k-mesh for the density of states): 13 min on 16 vCPUs (Intel Xeon).", "Together these used 316 vCPU-hours."]}}